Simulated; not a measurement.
{"material": "SrNi2Al9", "space_group": "P6/mmm (191)", "method": "Plane-wave PAW DFT in our DFT code, on a perfect, fully ordered crystal, which may really be disordered, or stable only at another pressure or temperature. The main method, r²SCAN, relaxed it at 0 K within its space group, and searched its primitive cell for a lower electronic or magnetic state. Its Fermi surface is in r²SCAN, PBEsol, LAK (the meta-GGA of Lebeda, Aschebrock and Kümmel), HSE06 and r²SCAN with spin–orbit coupling, all from that structure and any moments, with no further search. Spin–orbit coupling is left out unless it's named. The interpolated bands were cut into sheets at a row of energies, for a thermal mean at 295 K, and Chambers's formula was summed over the electrons' semiclassical orbits on them, without magnetic breakdown. Except in any section on phonons, the scattering isn't calculated. Every state is assumed to have either the same mean free path λ or the same relaxation time, whose size then cancels from the weak-field Hall coefficient. In r²SCAN, PBEsol, LAK, HSE06 and r²SCAN with spin–orbit coupling the sheets are the program's coarser ones, since the run with the usual ones failed. The Hall tensors for assumed scattering in r²SCAN, PBEsol, LAK, HSE06 and r²SCAN with spin–orbit coupling, at 295 K, and any bands' parts of them, come instead from further runs, in which our own code summed the weak-field limit of Chambers's formula over the sheets' triangles, with no orbits. Those sheets were cut at the usual accuracy, though in HSE06 without the program's optional refinement.", "definitions": "The Hall tensor R is that of E = (R B) × J, and is negative for electrons. Its mean is a third of its trace. The Hall density is 1/|eR|, from that mean, and counts the carriers only for a single round pocket. ρλ is the resistivity times an equal path, and its mean is that of the mean conductivity. The Hall mobility is the size of the mean R over the mean resistivity, so in an anisotropic metal it mixes directions. It's left out where the anisotropy is extreme, or puts it above the mobility for every choice of axes. The ballistic conductance is per area of the named plane. x lies along a, y in the plane of a and b, and z at right angles to both.", "tests": "Our tests, as shares of a Hall tensor's largest component (or of 0.5e-10 m³/C, if that is more), for assumed scattering: in the main method, finer meshes and sheets moved about 4,000 metals' tensors at 0 K by a median 0.3%, about one in 100 by over 10%, and the worst by 56%. Our own sum over the triangles stands in for the orbits where the usual sheets failed, where ρλ differs over tenfold between directions, or where the tensors at 0 and 295 K lie very far apart. In PBEsol, VASP with BoltzTraP2 repeated 131 cells of up to 8 atoms within a median 2.5% for equal paths and 5% for equal times, though a tenth were over about 20% off, and the worst 73%. The finer settings moved the mean transverse magnetoresistance at 100 T nm by a median 0.3% of itself and up to 20%, where it's over 0.001%. HSE06's k-mesh is twice as coarse as the others', and neither it nor the phonons' meshes were tested.", "lab_check": "Our Hall coefficients missed their lab check, which was fixed beforehand for equal paths. In 15 nonmagnetic compounds at room temperature, two of them silicides and none an aluminide, the main method's differed from the measured ones by a median 59%, with one sign wrong, and 5 of 14 elements' signs were wrong too. For equal times the compounds' differed by 57%, with no sign wrong. With the phonons' own scattering they differed by 39%, with no sign wrong, in the 14 that gave a value. Most of the measurements are of films or were read off figures, and three doubtful ones were left out. Other studies of three of our worst misses, which we looked for only afterwards, differ from those used by up to tenfold and lie nearer to ours, so these figures may overstate our errors up to twofold.", "doubts": ["Some of these results are doubtful; see the notes after them."], "with_the_phonons'_scattering": "Its phonons weren't calculated, so its stability is unchecked too.", "Hall_coefficient_at_295_K_for_assumed_scattering_1e-10_m3_C": {"r²SCAN": {"equal_mean_free_paths": {"field along a": -1.42, "field along c": -1.15, "mean": -1.33}, "equal_relaxation_times": {"field along a": 4.96, "field along c": 0.949, "mean": 3.62}}, "PBEsol": {"equal_mean_free_paths": {"field along a": -1.2, "field along c": -1.2, "mean": -1.2}, "equal_relaxation_times": {"field along a": 4.62, "field along c": 0.909, "mean": 3.38}}, "LAK": {"equal_mean_free_paths": {"field along a": -1.49, "field along c": -1.76, "mean": -1.58}, "equal_relaxation_times": {"field along a": 5.32, "field along c": 0.833, "mean": 3.82}}, "HSE06": {"equal_mean_free_paths": {"field along a": -1.35, "field along c": -3.99, "mean": -2.23}, "equal_relaxation_times": {"field along a": 4.6, "field along c": -0.149, "mean": 3.02}}, "r²SCAN with spin–orbit coupling": {"equal_mean_free_paths": {"field along a": -1.42, "field along c": -1.19, "mean": -1.34}, "equal_relaxation_times": {"field along a": 4.98, "field along c": 1.07, "mean": 3.68}}}, "its_mean_for_equal_paths": {"sign": "All 5 methods with a value have it negative, though they share that assumption.", "range_across_methods_1e-10_m3_C": 1.03, "as_percent_of_their_mean_size": 67.0, "equal_times_give_the_opposite_sign_in": ["r²SCAN", "PBEsol", "LAK", "HSE06", "r²SCAN with spin–orbit coupling"]}, "by_band_in_r²SCAN_for_equal_paths": {"about": "The bands near the Fermi level, upwards in energy, but for those with next to no part. Two that a screw axis sticks together on a face of the zone count as one.", "bands": [{"percent_of_the_conductivity": 0.6, "part_of_the_mean_Hall_coefficient_1e-10_m3_C": 0.258}, {"percent_of_the_conductivity": 7.4, "part_of_the_mean_Hall_coefficient_1e-10_m3_C": 1.01}, {"percent_of_the_conductivity": 18.3, "part_of_the_mean_Hall_coefficient_1e-10_m3_C": 0.946}, {"percent_of_the_conductivity": 35.2, "part_of_the_mean_Hall_coefficient_1e-10_m3_C": 0.212}, {"percent_of_the_conductivity": 20.9, "part_of_the_mean_Hall_coefficient_1e-10_m3_C": -0.74}, {"percent_of_the_conductivity": 17.0, "part_of_the_mean_Hall_coefficient_1e-10_m3_C": -2.45}, {"percent_of_the_conductivity": 0.7, "part_of_the_mean_Hall_coefficient_1e-10_m3_C": -0.551}, {"percent_of_the_conductivity": 0.0, "part_of_the_mean_Hall_coefficient_1e-10_m3_C": -0.01}]}, "magnetoresistance": {"about": "The rise of the resistivity in a field, in % and to no finer than 0.001, for equal paths. It depends only on the field times the path. A mean is over fields and currents along x, y and z. These values have no lab check.", "transverse_mean": {"r²SCAN": {"100 T nm": 2.0, "1000 T nm": 53.0}, "PBEsol": {"100 T nm": 2.0, "1000 T nm": 55.0}, "LAK": {"100 T nm": 1.9, "1000 T nm": 52.0}, "HSE06": {"100 T nm": 1.8, "1000 T nm": 55.0}, "r²SCAN with spin–orbit coupling": {"100 T nm": 1.9, "1000 T nm": 53.0}}, "longitudinal_mean": {"r²SCAN": {"100 T nm": 0.81, "1000 T nm": 16.0}, "PBEsol": {"100 T nm": 0.8, "1000 T nm": 16.0}, "LAK": {"100 T nm": 0.78, "1000 T nm": 16.0}, "HSE06": {"100 T nm": 0.67, "1000 T nm": 15.0}, "r²SCAN with spin–orbit coupling": {"100 T nm": 0.77, "1000 T nm": 16.0}}, "in_r²SCAN_at_100_T_nm": {"field along x": {"current along x": 1.1, "current along y": 2.6, "current along z": 1.5}, "field along y": {"current along x": 2.6, "current along y": 1.0, "current along z": 1.5}, "field along z": {"current along x": 1.9, "current along y": 1.9, "current along z": 0.33}}}, "Fermi_surface": {"r²SCAN": {"rho_lambda_1e-16_ohm_m2": {"along a": 21.1, "along c": 15.7, "mean": 19.0}, "mean_speed_1e5_m_s": 6.86, "ballistic_conductance_1e15_S_m2": {"(0001)": 0.434, "(10-10)": 0.363, "(11-20)": 0.365, "(10-11)": 0.426}}, "PBEsol": {"rho_lambda_1e-16_ohm_m2": {"along a": 20.4, "along c": 15.2, "mean": 18.3}, "mean_speed_1e5_m_s": 6.57, "ballistic_conductance_1e15_S_m2": {"(0001)": 0.448, "(10-10)": 0.376, "(11-20)": 0.376, "(10-11)": 0.441}}, "LAK": {"rho_lambda_1e-16_ohm_m2": {"along a": 21.8, "along c": 16.1, "mean": 19.5}, "mean_speed_1e5_m_s": 6.88, "ballistic_conductance_1e15_S_m2": {"(0001)": 0.425, "(10-10)": 0.353, "(11-20)": 0.354, "(10-11)": 0.416}}, "HSE06": {"rho_lambda_1e-16_ohm_m2": {"along a": 22.4, "along c": 16.0, "mean": 19.7}, "mean_speed_1e5_m_s": 7.85, "ballistic_conductance_1e15_S_m2": {"(0001)": 0.424, "(10-10)": 0.346, "(11-20)": 0.345, "(10-11)": 0.415}}, "r²SCAN with spin–orbit coupling": {"rho_lambda_1e-16_ohm_m2": {"along a": 21.2, "along c": 15.8, "mean": 19.0}, "mean_speed_1e5_m_s": 6.84, "ballistic_conductance_1e15_S_m2": {"(0001)": 0.434, "(10-10)": 0.363, "(11-20)": 0.364, "(10-11)": 0.425}}}, "at_0_K": {"Hall_coefficient_1e-10_m3_C": {"r²SCAN": {"equal_mean_free_paths": {"field along a": -1.43, "field along c": -0.614, "mean": -1.16}, "equal_relaxation_times": {"field along a": 4.83, "field along c": 0.899, "mean": 3.52}}}, "largest_change_of_a_component_with_finer_meshes_and_sheets_in_r²SCAN": {"equal_mean_free_paths": {"1e-10_m3_C": 0.007, "percent_of_the_largest_component": 0.5}, "equal_relaxation_times": {"1e-10_m3_C": 0.006, "percent_of_the_largest_component": 0.1}}}, "copper_calculated_likewise": {"Hall_coefficient_at_295_K_1e-10_m3_C": {"with_the_phonons'_scattering": {"r²SCAN": -0.399, "PBEsol": -0.389, "RPBE": -0.477}, "equal_mean_free_paths": {"r²SCAN": -0.357, "PBEsol": -0.358, "LAK": -0.35, "HSE06": -0.375}, "equal_relaxation_times": {"r²SCAN": -0.452, "PBEsol": -0.453, "LAK": -0.444, "HSE06": -0.472}}, "transverse_magnetoresistance_at_100_T_nm_percent": {"r²SCAN": 0.027, "PBEsol": 0.027, "LAK": 0.027, "HSE06": 0.028}}, "structure_in_r²SCAN": {"conventional_cell": {"lengths_A": [7.8734, 7.8734, 3.9132], "angles_deg": [90.0, 90.0, 120.0]}, "primitive_vectors_A": [[7.8734, 0.0, 0.0], [-3.9367, 6.8186, 0.0], [0.0, 0.0, 3.9132]], "fractional_sites": [["Sr", 0.0, 0.0, 0.0], ["Ni", 0.3333, 0.6667, 0.0], ["Ni", 0.6667, 0.3333, 0.0], ["Al", 0.5, 0.0, 0.0], ["Al", 0.0, 0.5, 0.0], ["Al", 0.5, 0.5, 0.0], ["Al", 0.2129, 0.4259, 0.5], ["Al", 0.5741, 0.7871, 0.5], ["Al", 0.2129, 0.7871, 0.5], ["Al", 0.7871, 0.5741, 0.5], ["Al", 0.4259, 0.2129, 0.5], ["Al", 0.7871, 0.2129, 0.5]]}, "notes_on_the_results": {"doubts": ["The mean Hall coefficient's sign depends on the scattering: r²SCAN's for equal paths is the opposite of that for equal times, and so may be wrong.", "In r²SCAN its bands' parts of the mean Hall coefficient for equal paths nearly cancel, so unequal scattering could change even its sign."]}, "run_times": ["r²SCAN relaxation of the crystal, with a search for lower electronic states, in our DFT code (12 atoms): 48 s on 32 vCPUs (AMD EPYC).", "r²SCAN Fermi sheets at 295 K, with their orbits in a magnetic field, in our DFT code, in which at least one calculation stopped for want of memory: 129 s on 16 vCPUs (Intel Xeon).", "r²SCAN Fermi sheets at 295 K, with their orbits in a magnetic field, in our DFT code (12 atoms): 76 s on 16 vCPUs (AMD EPYC).", "r²SCAN Fermi sheets at 0 K, with their orbits in a magnetic field, in our DFT code, 2 runs (12 atoms): 23 to 89 s each on 16 vCPUs (Intel Xeon).", "PBEsol Fermi sheets at 295 K, with their orbits in a magnetic field, in our DFT code, in which at least one calculation stopped for want of memory: 234 s on 16 vCPUs (Intel Xeon).", "PBEsol Fermi sheets at 295 K, with their orbits in a magnetic field, in our DFT code (12 atoms): 150 s on 16 vCPUs (Intel Xeon).", "LAK Fermi sheets at 295 K, with their orbits in a magnetic field, in our DFT code, in which at least one calculation stopped for want of memory: 55 s on 16 vCPUs (AMD EPYC).", "LAK Fermi sheets at 295 K, with their orbits in a magnetic field, in our DFT code (12 atoms): 28 s on 16 vCPUs (AMD EPYC).", "HSE06 Fermi sheets at 295 K, with their orbits in a magnetic field, in our DFT code, in which at least one calculation stopped for want of memory: 123 s on 16 vCPUs (AMD EPYC).", "HSE06 Fermi sheets at 295 K, with their orbits in a magnetic field, in our DFT code (12 atoms): 95 s on 16 vCPUs (Intel Xeon).", "r²SCAN with spin–orbit coupling Fermi sheets at 295 K, with their orbits in a magnetic field, in our DFT code, in which at least one calculation stopped for want of memory: 93 s on 16 vCPUs (AMD EPYC).", "r²SCAN with spin–orbit coupling Fermi sheets at 295 K, with their orbits in a magnetic field, in our DFT code (12 atoms): 79 s on 16 vCPUs (Intel Xeon).", "r²SCAN Fermi sheets at 295 K, for the sum over their triangles, in our DFT code (12 atoms): 314 s on 16 vCPUs (AMD EPYC).", "PBEsol Fermi sheets at 295 K, for the sum over their triangles, in our DFT code, 2 runs (12 atoms): 49 to 326 s each on 16 vCPUs (AMD EPYC).", "LAK Fermi sheets at 295 K, for the sum over their triangles, in our DFT code, 2 runs (12 atoms): 63 to 200 s each on 16 vCPUs (AMD EPYC, Intel Xeon).", "HSE06 Fermi sheets at 295 K, for the sum over their triangles, in our DFT code (12 atoms): 67 s on 16 vCPUs (AMD EPYC).", "r²SCAN with spin–orbit coupling Fermi sheets at 295 K, for the sum over their triangles, in our DFT code, in which at least one calculation stopped for want of memory, 2 runs: 50 to 53 s each on 16 vCPUs (AMD EPYC).", "r²SCAN with spin–orbit coupling Fermi sheets at 295 K, for the sum over their triangles, in our DFT code, 2 runs (12 atoms): 84 to 228 s each on 32 vCPUs (AMD EPYC)."]}